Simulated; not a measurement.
{"formula": "Na3NdY2S6", "space_group": "C2/m", "property": "relaxed structure and formation energy", "method": {"name": "r²SCAN", "program": "our DFT code", "known_error": "On compounds of trivalent lanthanides with 4f in the core in our tests, it missed measured volumes by 1.5% and five formation enthalpies by 0.1 eV per atom on average. Its competing phases and elements may have used any of our builds. Put on one zero, their energies agreed within 0.13 meV per atom in nine of ten, but about one magnetic run in fifty ended in another state."}, "notes": ["A learned potential took the relaxation's first steps, and DFT finished it. No distortion of lower symmetry was looked for, except any that an order of spins or orbitals brings, so the crystal may be unstable against one.", "The hull is built from a list of measured and predicted phases of these elements, in the same method. Most of those were relaxed by a learned potential and then loosely by DFT, which in a few left the potential's cell as it was.", "A label such as Na1 counts that element's sites, in the structure's order.", "Our list of phases has no other structure of this formula, so none was compared.", "Nd is calculated as trivalent, with its 4f electrons held in the core, so their moment and levels are left out. Its PAW file is pslibrary's, regenerated with an added f projector that was set by agreement with VASP.", "Holding 4f in the core leaves false steps in formation energy from one lanthanide to the next. The energy above the hull mostly cancels these steps. A frozen 4f shell overstates the lanthanides' contraction. In our r²SCAN tests against measured cells, insulators' volumes were typically 2% too large with Pr or Nd and 1 to 2% too small with Dy to Tm, against 0.5% too large with Y, La or Lu.", "The gap in r²SCAN is usually too narrow, but the 4f levels that are left out, above all Pr's and Tb's, can really lie inside a wide gap, and make the real one narrower still."], "values": {"formation_energy_eV_per_atom": -2.121, "energy_above_hull_meV_per_atom": 4, "band_gap_eV": 2.65, "gap_is_direct": false, "least_direct_gap_eV": 2.95, "density_g_per_cm3": 3.47, "volume_Å3_per_atom": 23.27, "magnetic_order_without_4f_moments": "none", "dimensions_of_bonding": 3, "is_polar": false, "nearest_neighbours_Å": {"Y–S": 2.76, "Nd–S": 2.83, "Na–S": 2.88}, "neighbours": {"Na1": "6 S (2 at 2.88 and 4 at 2.96 Å) [NaS₆ octahedron, angles 86 to 94°]", "Na2": "6 S (2 at 2.89, 2 at 2.95 and 2 at 2.96 Å) [NaS₆ octahedron, angles 86 to 94°]", "Nd": "6 S at 2.83 Å [NdS₆ octahedron, angles 86 to 94°]", "Y": "6 S at 2.76 Å [YS₆ octahedron, angles 86 to 92°]", "S1": "2 Y at 2.76 Å, 1 Nd at 2.83 Å and 3 Na (1 at 2.88 and 2 at 2.95 Å)", "S2": "2 Y at 2.76 Å, 1 Nd at 2.83 Å and 3 Na (1 at 2.89 and 2 at 2.96 Å)"}, "lowest_mixture_of_other_formulas": [{"formula": "NaYS2", "space_group": "R-3m", "share_of_atoms": 0.667, "formation_energy_eV_per_atom": -2.146, "structure_is_from": "the Materials Project"}, {"formula": "NaNdS2", "space_group": "R-3m", "share_of_atoms": 0.333, "formation_energy_eV_per_atom": -2.081, "structure_is_from": "the Materials Project"}], "energy_above_that_mixture_meV_per_atom": 4}, "structure": {"cell": {"a": 6.973, "b": 12.079, "c": 7.027, "beta": 109.33}, "sites": [["Na", "2a", 0, 0, 0], ["Na", "4g", 0, 0.3336, 0], ["Nd", "2d", 0, 0.5, 0.5], ["Y", "4h", 0, 0.1668, 0.5], ["S", "4i", 0.2352, 0, 0.7313], ["S", "8j", 0.2478, 0.3291, 0.7303]], "relaxed_in": "r²SCAN", "before_relaxation": {"source": "a calculated one from the Alexandria database", "space_group": "C2/m", "cell": {"a": 6.994, "b": 12.113, "c": 7.087, "beta": 109.21}, "sites": [["Na", "2a", 0, 0, 0], ["Na", "4g", 0, 0.3334, 0], ["Nd", "2d", 0, 0.5, 0.5], ["Y", "4h", 0, 0.1668, 0.5], ["S", "4i", 0.2352, 0, 0.7297], ["S", "8j", 0.247, 0.3293, 0.7287]]}}, "notes_on_the_results": {"notes": ["Through its 6 S, each Na shares edges with 6 Na, 2 Nd and 4 Y, and corners with 2 Nd and 4 Y. Through its 6 S, Nd shares edges with 6 Na and 6 Y, and corners with 6 Na. Through its 6 S, Y shares edges with 6 Na, 3 Nd and 3 Y, and corners with 6 Na.", "The formation energy is relative to bcc Na, double hcp Nd, hcp Y (ferromagnetic in r²SCAN, unlike the real metal; the moments lower that metal by about 40 meV per Y atom) and orthorhombic S₈.", "No moments survive from a start with parallel spins.", "The band gap is indirect, from Γ to the zone-boundary point k = (0, 1, 0). The least direct gap lies at the zone-boundary point k = (0.5, 0.5, −0.5). Here k is in the reciprocal axes of the conventional cell."]}, "run_times": {"relaxation_and_ground_state": ["The learned potential PET-OMat, first guess at the structure, which DFT may not use (12 atoms): 14 s on 4 vCPUs (AMD EPYC).", "Our DFT code, r²SCAN single point, 2 runs (12 atoms): 21 s (36 k-points, spin-polarised) and 30 s (135 k-points) on 4 vCPUs (Intel Xeon).", "Our DFT code, r²SCAN relaxation (12 atoms, 36 k-points, 6 steps): 24 s on 4 vCPUs (Intel Xeon).", "Our DFT code, r²SCAN single point with band energies (12 atoms, 36 k-points, bands at 65 k-points): 9 s on 16 vCPUs (Intel Xeon).", "Our DFT code, r²SCAN single point with band energies, 2 runs (12 atoms, 36 k-points): 15 s (bands at 15 k-points) and 21 s (bands at 18 k-points) on 4 vCPUs (Intel Xeon).", "Together these used 11 vCPU-minutes."]}}